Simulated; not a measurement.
{"formula": "Na2Ni2NpS4", "space_group": "C2/m", "property": "refractive index and optical absorption", "method": {"name": "r²SCAN by independent particles, moved to HSE06's gap, without excitons, local fields, phonons or spin–orbit coupling", "program": "dft", "known_error": "We have no test on magnets, and in our tests on 54 other crystals with direct gaps over 1.2 eV, it missed the refractive index measured below the gap by 3% on average."}, "notes": ["Spin–orbit coupling, which is left out, splits a partly filled f shell, and may change the gap and this spectrum markedly.", "HSE06 can open a false gap in a magnetic chalcogenide, pnictide or intermetallic compound of V, Cr, Fe, Co or Ni that is really a metal, or make a real gap far too wide: in one of our tests three times the measured one.", "The onsets share the error of HSE06's gap. We have no test on such magnets, and in our tests on four magnetic dioxides of actinides HSE06 missed the measured gap by 0.3 eV on average.", "The remaining notes are on the crystal's structure and ground state.", "A partly filled 5f shell has several states in r²SCAN, and a calculation can end in one that is up to 0.1 eV per atom above the lowest, with another gap and another ranking of the magnetic orders.", "The ground state's moments on neptunium are the spins alone, without the orbital moments that spin–orbit coupling brings. The real moments on neptunium, and their order, may be quite different, or they may vanish.", "r²SCAN puts the filled 5f levels of neptunium too high and the empty ones too low, so the real gap may be much wider than r²SCAN's.", "r²SCAN can choose the wrong magnetic order, or give one to a crystal that really has none."], "caution": "Some of these results are doubtful; see the notes after them.", "structure": {"cell": {"a": 13.973, "b": 3.784, "c": 7.221, "beta": 113.16}, "sites": [["Na", "4i", 0.1306, 0, 0.5644], ["Ni", "4i", 0.3105, 0, 0.0045], ["Np", "2a", 0, 0, 0], ["S", "4i", 0.209, 0, 0.1938], ["S", "4i", 0.4794, 0, 0.2493]], "relaxed_in": "r²SCAN", "starting_structure": "a calculated one from the Alexandria database"}, "values": {"refractive_index_at_long_wavelengths": 2.73, "electronic_permittivity": 7.54, "refractive_index_at_589_nm": 3.78, "refractive_index_at_589_nm_by_polarisation": {"nearly perpendicular to the ab plane": 2.61, "at 28° from b": 3.78, "at 27° from a": 4.89}, "birefringence_at_long_wavelengths": 0.746, "birefringence_at_589_nm": 2.283, "abbe_number": null, "onset_of_direct_absorption_at_1_per_μm_eV": 1.96, "onset_above_band_gap_eV": 0.17, "onset_of_direct_absorption_at_10_per_μm_eV": 2.08, "direct_absorption_at_589_nm_per_μm": 13, "efficiency_of_an_ideal_solar_cell_0.5_μm_thick_by_direct_absorption_percent": 21.5}, "ground_state": {"method": "r²SCAN", "program": "dft", "energy_above_hull_meV_per_atom": 69, "magnetic_order": "antiferromagnetic"}, "notes_on_the_results": {"notes": ["Every transition is moved up by 1.37 eV, which makes the least direct gap 1.91 eV, as in HSE06. The band gap in HSE06 is 1.78 eV, and without phonons nothing is absorbed between the two.", "The transition across r²SCAN's least direct gap is forbidden or nearly so: its Kane energy 2|p|²/m is under 0.01 eV. No transition at that point up to 3.0 eV higher has a mean Kane energy of 1 eV.", "Some polarisation reaches 1 per μm at 1.93 eV, and at 2.08 eV all of them do, a spread of 0.15 eV. The first polarisation lies at 12° from b and the last at 40° from c, 89° apart.", "Up to 9 eV, the mean ε₂, smoothed by 0.1 eV, has peaks of 8.1 at 2.6 eV, 4.9 at 3.6 eV and 5.3 at 5.9 eV.", "Light of 589 nm lies above the direct gap, so the index there is the real part of a complex one, which we haven't tested and which can change fast with the wavelength. The mean index doesn't rise from 656 nm to 486, where it is 3.35 and 3.23, so it has no Abbe number.", "The mean indices, the absorption, its onsets and the efficiency are from n and k averaged over the three principal polarisations, whose permittivities are the eigenvalues of the complex tensor. The electronic permittivity is the mean of those eigenvalues in the static limit, and so needn't be the mean index squared. At 589 nm the three polarisations have indices of 2.62, 3.87 and 4.84, and coefficients 4πk/λ of 2.0, 6.5 and 31 per μm. The principal polarisations aren't all linear here, so their indices differ from those of linear ones, which give the birefringence. The onsets that are given for single polarisations are for linear ones, which needn't be these. Where the polarisations differ much, a real film or powder can be far from their mean, depending on its grains' size and orientation.", "Sunlight (AM1.5G) offers 20.1 mA/cm² above the band gap of 1.78 eV, of which a film 500 nm thick on a mirror, with no reflection at its front, absorbs 15.8 by direct transitions. With only the radiative loss of a perfect absorber with that gap, a film's efficiency would be 21.5%. That is as uncertain as the absorption near the edge.", "The shift exceeds the gap that it corrects, so the strength of the absorption near the edge is uncertain. Where that absorption is strong, the index is uncertain too, even at long wavelengths. In a magnet one shift for all transitions is crude, and those within an ion's own shell, which colour many such crystals, are missing. Its magnetic order, with its orbitals, has less symmetry than the given structure, and so adds to any difference between polarisations. Domains, or warmth, would average that part out. With Np, spin–orbit coupling could lower the edge by anything from almost nothing to about 1.2 eV, and no value from this spectrum is corrected for that. If p, d or f levels of Np form a band edge, spin–orbit coupling mixes them, which can brighten a weak or forbidden transition, though not one that parity forbids, and can shrink the spread between polarisations. r²SCAN misplaces the f levels of Np, so the transitions from or to them are unreliable.", "The remaining notes are on the crystal's structure and ground state.", "In its magnetic order, a distortion strains the crystal by up to 1.1% and shifts atoms by up to 0.09 Å, which is averaged out in the structure that is given."]}, "run_times": {"this_property": ["HSE06 single point with band energies, 2 runs (18 atoms, 3×3×3 k-mesh, bands at 8 k-points, spin-polarised): 16 to 36 min each on 16 vCPUs (Intel Xeon).", "PBEsol+U single point, 2 runs (18 atoms, 8 k-points, spin-polarised): 15 s to 3.0 min each on 4 vCPUs (Intel Xeon).", "PBEsol+U search for the lowest filling of the orbitals (18 atoms, 8 k-points, spin-polarised, light settings): 3.0 min on 4 vCPUs (Intel Xeon).", "r²SCAN single point with independent-particle optics, 2 runs (18 atoms, 320 k-points, spin-polarised): 6.6 min (1 k-point for the optics, 70 empty bands) and 51 min (113 empty bands, k·p interpolation between the k-points) on 16 vCPUs (Intel Xeon).", "Together these used 30 vCPU-hours."]}}